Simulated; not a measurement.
{"formula": "Y8RhAu2", "space_group": "C2/m", "property": "orbital make-up of the electronic states", "method": {"name": "r²SCAN, with Löwdin's projections of the states", "program": "our DFT code", "known_error": "In our tests on 61 crystals, our DFT code and VASP agreed within 0.05 eV on a centre and 1 point on a share nine times in ten, but another choice of orbitals often changes a share by 10 to 60% of itself, and typically moves a centre by 0.1 eV, or by 0.3 for an early metal's d and 0.7 for a metal's p."}, "notes": ["Our DFT code projects the states on free atoms' orbitals, made orthogonal by Löwdin's method, and our own script averages over energy, so counts and shares are approximate.", "A shell's centre is the mean energy of the middle 80% of its filled states, over all its element's atoms, and its marks are the means around their 10% and 90% points. Its count includes its share of the bonds, so a formally empty shell has one too.", "Energies are from the Fermi level, and states are counted down to −12 eV, or −17 for Y 4d. A shell may have gaps between its marks, so its centre is a mean and needn't be a level. Weight in a distant band can pull a mark far out, and the centre too.", "Densities of states are of both spins, and are converged to about 5%, except beside narrow peaks and in dips. Those at the Fermi level are averaged over about 0.1 eV, so beside a steep edge they take in its tail.", "The rest of the states lies in shells that aren't named, such as most elements' outer s, or in no orbital, as between the atoms. Most metals' empty p shells aren't projected on, so their neighbours' counts and shares take in part of that weight.", "The d shell of Y is wide enough to take in part of the neighbours' states, so its weight in the filled states and at the Fermi level can be too high.", "These states are calculated without spin–orbit coupling, which would split Au 5d."], "caution": "The crystal's structure or ground state is in some doubt; see the notes after the results.", "structure": {"cell": {"a": 17.551, "b": 5.142, "c": 6.808, "beta": 106.41}, "sites": [["Y", "4i", 0.0894, 0, 0.435], ["Y", "4i", 0.1621, 0, 0.9672], ["Y", "4i", 0.2984, 0, 0.6841], ["Y", "4i", 0.469, 0, 0.2091], ["Rh", "2a", 0, 0, 0], ["Au", "4i", 0.3131, 0, 0.2772]], "relaxed_in": "r²SCAN", "starting_structure": "a calculated one from the Alexandria database"}, "values": {"filled_shells": {"Y 4d": {"electrons_per_atom": 2.1, "centre_eV": -1.47, "lower_mark_eV": -4.3, "upper_mark_eV": -0.3}, "Rh 4d": {"electrons_per_atom": 8.4, "centre_eV": -2.64, "lower_mark_eV": -2.9, "upper_mark_eV": -2.0}, "Au 5d": {"electrons_per_atom": 9.5, "centre_eV": -5.05, "lower_mark_eV": -5.2, "upper_mark_eV": -4.9}}, "states_at_the_fermi_level_per_eV_per_atom": 0.64, "mean_states_per_eV_per_atom_in_ranges_from_the_fermi_level": {"−1.5 to 0 eV": 0.79, "−0.3 to 0 eV": 0.77, "0 to 0.3 eV": 0.63, "0 to 1.5 eV": 1.12}, "shares_at_the_fermi_level_percent": {"Y 4d": 75, "Rh 4d": 3, "Au 5d": 2, "the rest": 20}, "states_at_the_fermi_level_per_eV_per_atom_of_its_element": {"Y 4d": 0.66, "Rh 4d": 0.23, "Au 5d": 0.061}}, "ground_state": {"method": "r²SCAN", "program": "our DFT code", "energy_above_hull_meV_per_atom": 55, "magnetic_order": "ferromagnetic", "kind_of_order_is_decided_in_this_method": false}, "notes_on_the_results": {"notes": ["Within 1.5 eV of the Fermi level the density of states, per eV and atom and averaged over about 0.1 eV, is highest (1.61) at +1.25 eV. Within 1.5 eV of the Fermi level it is lowest (0.39) at −1.40 eV.", "The remaining notes are on the crystal's structure and ground state.", "The magnetic order is undecided, since the lowest states are too close to rank with confidence. DFT often gives a metal weak moments that the real one lacks, so this one's may not be real."]}, "run_times": {"this_property": ["Our DFT code, r²SCAN single point with density of states, 2 runs (11 atoms, 294 k-points, 1,960-point k-mesh for the density of states, spin-polarised): 3.0 to 3.5 min each on 16 vCPUs (AMD EPYC)."]}}